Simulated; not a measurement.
{"formula": "TiNb2S4", "space_group": "C2/m", "property": "relaxed structure and formation energy", "method": {"name": "r²SCAN", "program": "dft", "known_error": "On compounds other than oxides and halides in our tests, it missed measured formation enthalpies by 0.06 eV per atom and volumes by 1.6% on average. Its competing phases and elements may have used any of our builds. Put on one zero, their energies agreed within 0.13 meV per atom in nine of ten, but about one magnetic run in fifty ended in another state."}, "notes": ["A learned potential took the relaxation's first steps, and DFT finished it. No distortion of lower symmetry was looked for, except any that an order of spins or orbitals brings, so the crystal may be unstable against one.", "The hull is built from a list of measured and predicted phases of these elements, in the same method. Most of those were relaxed by a learned potential and then loosely by DFT, which in a few left the potential's cell as it was.", "In our tests the cohesive energies of 22 transition metals missed by 0.4 eV per atom on average, and a compound carries its elements' errors in proportion.", "The states at the Fermi level are averaged over about 0.1 eV.", "A label such as S1 counts that element's sites, in the structure's order.", "The formation energy is relative to ω-Ti (lower in r²SCAN than its usual form), bcc Nb and orthorhombic S₈.", "Our list of phases has no other structure of this formula, so none was compared.", "Without a U, r²SCAN can turn an insulating sulfide or selenide with moments into a metal, as r²SCAN did GaV₄S₈ in our tests, though most such metals had no gap in HSE06 either.", "r²SCAN can give a metal moments that are too large, or that the real one lacks, and can choose the wrong order."], "structure": {"cell": {"a": 13.316, "b": 3.376, "c": 6.053, "beta": 114.77}, "sites": [["Ti", "2a", 0, 0, 0], ["Nb", "4i", 0.259, 0, 0.3183], ["S", "4i", 0.1055, 0, 0.4435], ["S", "4i", 0.3635, 0, 0.0202]], "relaxed_in": "r²SCAN", "before_relaxation": {"source": "a guess, made by putting other elements into a known structure and scaling its cell", "space_group": "C2/m", "cell": {"a": 12.972, "b": 3.255, "c": 5.933, "beta": 115.26}, "sites": [["Ti", "2a", 0, 0, 0], ["Nb", "4i", 0.2566, 0, 0.323], ["S", "4i", 0.1015, 0, 0.4455], ["S", "4i", 0.363, 0, 0.0251]]}}, "values": {"formation_energy_eV_per_atom": -1.413, "energy_above_hull_meV_per_atom": 33, "cohesive_energy_eV_per_atom": 5.61, "band_gap_eV": 0.0, "states_at_fermi_level_per_eV_per_atom": 0.32, "unenhanced_sommerfeld_coefficient_mJ_per_K2_per_mol_of_atoms": 0.76, "density_g_per_cm3": 4.87, "volume_Å3_per_atom": 17.65, "magnetic_order": "ferromagnetic", "kind_of_order_is_decided_in_this_method": true, "net_moment_μB_per_formula_unit": 1.09, "dimensions_of_bonding": 3, "is_polar": false, "nearest_neighbours_Å": {"Nb–S": 2.45, "Ti–S": 2.45}, "neighbours": {"Ti": "6 S (2 at 2.45 and 4 at 2.52 Å), 2 Nb at 3.17 Å and 2 Ti at 3.38 Å [TiS₆ octahedron, angles 84 to 96°]", "Nb": "6 S at 2.45 to 2.70 Å, 2 Nb at 2.86 Å and 1 Ti at 3.17 Å [NbS₆ octahedron, uneven bonds, angles 79 to 109°]", "S1": "3 Nb (2 at 2.45 and 1 at 2.46 Å) and 1 Ti at 2.45 Å", "S2": "2 Ti at 2.52 Å and 3 Nb (2 at 2.63 and 1 at 2.70 Å)"}, "lowest_mixture_of_other_formulas": [{"formula": "TiNb3S6", "space_group": "P6_322", "share_of_atoms": 0.831, "formation_energy_eV_per_atom": -1.464, "structure_is_from": "the Materials Project"}, {"formula": "TiS", "space_group": "P-6m2", "share_of_atoms": 0.119, "formation_energy_eV_per_atom": -1.651, "structure_is_from": "the Materials Project"}, {"formula": "Nb14S5", "space_group": "Pnma", "share_of_atoms": 0.049, "formation_energy_eV_per_atom": -0.649, "structure_is_from": "the Materials Project"}], "energy_above_that_mixture_meV_per_atom": 33}, "notes_on_the_results": {"notes": ["Through its 6 S, Ti shares faces with 2 Nb, edges with 2 Ti, and corners with 12 Nb. Through its 6 S, Nb shares a face with 1 Ti, edges with 6 Nb, and corners with 6 Ti."]}, "run_times": {"relaxation_and_ground_state": ["The learned potential PET-MAD, first guess at the structure, which DFT may not use (7 atoms): 12 s on 4 vCPUs (AMD EPYC).", "r²SCAN single point, 4 runs (7 atoms): from 10 s (80 k-points, spin-polarised) to 13 s (288 k-points, spin-polarised, light settings) on 4 vCPUs (AMD EPYC), summing to 44 s.", "r²SCAN single point, 13 runs (spin-polarised): from 5 s (7 atoms, 384 k-points, light settings) to 97 s (28 atoms, 240 k-points) on 16 vCPUs (AMD EPYC), summing to 6.0 min.", "r²SCAN relaxation, 2 runs (spin-polarised): 17 s (7 atoms, 405 k-points, 7 steps) and 3.4 min (28 atoms, 80 k-points, 11 steps) on 16 vCPUs (AMD EPYC).", "r²SCAN single point with band energies (7 atoms, 960 k-points, bands at 483 k-points, spin-polarised): 20 s on 16 vCPUs (AMD EPYC).", "Together these used 2.7 vCPU-hours."]}}